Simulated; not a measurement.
{"formula": "YHf4Rh5", "space_group": "P4/mmm", "property": "electric field gradients and quadrupole couplings", "method": {"name": "r²SCAN", "program": "dft", "known_error": "In our tests on 74 crystals, 83 quadrupole couplings of various elements lay typically 10% from the measured ones, and within 25% four times in five, though small ones can be far off."}, "notes": ["The gradients are for atoms at rest. Vzz is the tensor's principal value of largest size. A coupling is the size of eQVzz/h, for the isotope's tabulated quadrupole moment Q (Stone, IAEA, INDC(NDS)-0833, 2021). A site's number counts its element's sites in the structure's order.", "Spin–orbit coupling is left out, which can move the gradients at and beside Hf. In our tests it moved some heavy elements' by next to nothing, and Bi's in Bi₂Se₃ by over half."], "caution": "Some of these results are doubtful; see the notes after them.", "structure": {"cell": {"a": 3.259, "c": 16.865}, "sites": [["Y", "1a", 0, 0, 0], ["Hf", "2g", 0, 0, 0.2095], ["Hf", "2g", 0, 0, 0.4043], ["Rh", "1d", 0.5, 0.5, 0.5], ["Rh", "2h", 0.5, 0.5, 0.1246], ["Rh", "2h", 0.5, 0.5, 0.3116]], "relaxed_in": "r²SCAN", "starting_structure": "a calculated one from the Alexandria database"}, "values": {"sites": {"Y": {"Vzz_1e21_V_per_m2": -9.47, "asymmetry": 0.0}, "Hf1": {"Vzz_1e21_V_per_m2": 2.98, "asymmetry": 0.0, "Vzz_axis": "along c", "isotope": "177Hf", "quadrupole_coupling_size_MHz": 242, "highest_NQR_line_MHz": 52.0}, "Hf2": {"Vzz_1e21_V_per_m2": 3.51, "asymmetry": 0.0, "Vzz_axis": "along c", "isotope": "177Hf", "quadrupole_coupling_size_MHz": 286, "highest_NQR_line_MHz": 61.3}, "Rh1": {"Vzz_1e21_V_per_m2": -1.72, "asymmetry": 0.0}, "Rh2": {"Vzz_1e21_V_per_m2": -5.05, "asymmetry": 0.0}, "Rh3": {"Vzz_1e21_V_per_m2": -2.42, "asymmetry": 0.0}}}, "ground_state": {"method": "r²SCAN", "program": "dft", "energy_above_hull_meV_per_atom": 26, "magnetic_order": "none"}, "notes_on_the_results": {"notes": ["At Hf1, a coarser mesh of k-points changes the gradient by 8%.", "At Hf2, a coarser mesh of k-points changes the gradient by 7%.", "At Y, Rh1, Rh2 and Rh3, a coarser mesh of k-points may change the gradient by up to a quarter, or by 0.04 × 10²¹ V/m² where it is small."]}, "run_times": {"this_property": ["r²SCAN single point with electric field gradients (10 atoms, 2,352 k-points): 24 s on 16 vCPUs (AMD EPYC).", "r²SCAN single point with electric field gradients (10 atoms, 1,024 k-points): 50 s on 4 vCPUs (AMD EPYC).", "Together these used 9.7 vCPU-minutes."]}}